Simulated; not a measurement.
{"step": "EtCpH* → (EtCp)* + H*", "abbreviations": {"EtCpH": "1-ethylcyclopentadiene, C7H10", "EtCp": "ethylcyclopentadienyl, C7H9"}, "face": "Ir(211)", "about": "Part of a network of reactions for the thermal atomic layer deposition of Ir on itself. The slab was cut from the crystal at rev-vdW-DF2's lattice (a = 3.859 Å), and is 8.5 Å thick, with its lowest 50% of atoms held. It has (111) terraces three atoms wide, between (100) steps. In rev-vdW-DF2's tests of this slab with Cl, CO and an adatom, a finer k-mesh than the energies' moved an energy of adsorption by up to 0.008 eV (0.4%), a wider cell (where the site was the same) by 0.009 eV (0.5%), and more held layers by 0.02 eV (1.2%), where the percentages are of those energies' mean size.", "method": "Plane-wave PAW DFT in our DFT code. rev-vdW-DF2 made the structures and vibrations, from starts that learned potentials proposed, and r²SCAN+rVV10, optB88-vdW and RPBE are single points on those structures. optB88-vdW is close kin to rev-vdW-DF2, so their agreement shows little, and RPBE has no dispersion, so it binds large fragments too weakly. A star marks what is adsorbed. Each fragment is alone in its cell on a clean face, where a film that grows is crowded and rough. Energies are electronic, with no zero-point energy unless they say so. The slab is Ir72, with its lowest 36 atoms held, in a cell of 1.09 nm² by 27.5 Å, with a dipole correction. Its k-mesh is 2×2 shifted for structures and 3×3 shifted for energies, which are extrapolated from a Gaussian smearing of 0.2 eV. Each energy had a search for lower electronic states. rev-vdW-DF2's also tested for a magnet, and the other methods have spin only where it found one. Wavenumbers are with the slab held still, so by the reduced mass the stretch of a bond to one of its atoms is too low, by up to about half where that atom is much the lighter. Reactants and products are each at their lowest found, and apart, from runs that aren't among those timed here. Free molecules and solids were relaxed in rev-vdW-DF2 too, in cells and meshes of their own, and each method has one cutoff for them and the slab. Atoms count as bonded within 1.22 times the sum of their covalent radii plus 0.1 Å, and hollows of different stacking aren't told apart.", "search": "The learned potential PET-MAD began 18 scans and 40 guesses with the bonds half made, and refined the lowest, which it also tried at 24 other places. Another learned potential climbed from 32 copies of the lowest tops. DFT tried 4 of the lowest paths, and a lower one may exist. Moves between sites and conformers are taken to be faster than the step. One calculator jumped between all these structures, which is the likely cause of any warning on its trajectory's energy.", "known_errors": ["Against 15 barriers of small molecules on Ru, Rh, Ir and NiAl, derived from measurements (three are those of functionals that match molecular beams, one of them RPBE), the mean absolute error was 0.41 eV (46% of the mean size) in rev-vdW-DF2, 0.50 (55%) in r²SCAN+rVV10, 0.35 (39%) in optB88-vdW and 0.16 (18%) in RPBE. On average rev-vdW-DF2 put the 7 from the gas 0.56 eV (77%) too low, the 5 splittings on the surface 0.29 eV (31%) too low and the 3 recombinations 0.28 eV (22%) too high. In rev-vdW-DF2, 29 differences between them of over 0.2 eV (0.87 on average) were 58% off, and 86% had the right sign. So rev-vdW-DF2 missed our pass mark (0.2 eV and 25%, with differences under 50% off and 85% right in sign). RPBE met it. Trends between faces are barely tested. No measured case had a halogen, a precursor or a large ligand, or was on Mo or a silicide.", "A random 162 steps were searched again on PET-MAD alone, about three times as hard and from another seed. In rev-vdW-DF2 its top was over 0.1 eV lower (about 14% of a typical barrier) in 24, and that much higher in 11. Only 10 of the lower ones were converged saddles that lead to the products, and those were at most 0.5 eV lower.", "As a test of the program alone, VASP made r²SCAN+rVV10 single points on the same structures for 1099 steps of smaller fragments without spin. Its barriers differed from our DFT code's by a mean 0.004 eV (0.6% of their mean size), and by at most 0.03."], "outcome": "The top is a saddle that was converged on DFT's forces, with a negative curvature along its mode. DFT relaxations from its two sides gave the structures before and after it. Those could stop at 0.05 eV/Å, so either may be a shelf and no true minimum.", "top_above_the_reactants_eV": {"rev-vdW-DF2": 0.68, "r²SCAN+rVV10": 0.67, "optB88-vdW": 0.78, "RPBE": 0.8, "range": "0.13 eV, 18% of their mean size (0.11 eV without RPBE)"}, "top_above_the_free_molecule_eV": {"rev-vdW-DF2": -2.81, "r²SCAN+rVV10": -3.29, "optB88-vdW": -2.62, "RPBE": -1.08, "range": "2.21 eV, 90% of their mean size (0.67 eV without RPBE)", "signs": "agree"}, "reaction_energy_eV": {"rev-vdW-DF2": -0.32, "r²SCAN+rVV10": -0.39, "optB88-vdW": -0.24, "RPBE": -0.21, "range": "0.18 eV, 62% of their mean size (0.15 eV without RPBE)", "signs": "agree"}, "rates": {"about": "By transition-state theory, at kT/h over the highest in free energy of the top and the two sides, with no tunnelling, diffusion or count of equivalent paths. Where two fragments meet, a constant is per site, and is to be multiplied by both coverages. The adsorbate's atoms vibrate harmonically on a rigid slab, with imaginary modes and those under 50 cm⁻¹ raised to that, which understates the entropy of what is loosely bound.", "°C": [200, 300, 400], "forward": {"rev-vdW-DF2_zero_point_change_to_the_top_eV": -0.13, "rev-vdW-DF2_prefactor_over_the_top_at_300_°C_per_s": "6.6e+12", "log10_rate_constant_per_s": {"rev-vdW-DF2": [6.9, 8.0, 8.7], "r²SCAN+rVV10": [6.9, 8.0, 8.8], "optB88-vdW": [5.8, 7.1, 8.0], "RPBE": [5.5, 6.9, 7.8], "range": [1.4, 1.1, 1.0], "range_without_RPBE": [1.1, 0.9, 0.8]}}, "backward": {"rev-vdW-DF2_zero_point_change_to_the_top_eV": 0.0, "rev-vdW-DF2_prefactor_over_the_top_at_300_°C_per_s": "5.8e+12", "log10_rate_constant_per_s": {"rev-vdW-DF2": [2.1, 4.0, 5.3], "r²SCAN+rVV10": [1.4, 3.4, 4.8], "optB88-vdW": [1.9, 3.8, 5.2], "RPBE": [1.9, 3.9, 5.2], "range": [0.7, 0.6, 0.5], "range_without_RPBE": [0.7, 0.6, 0.5]}}, "from_the_gas": {"about": "Of an ideal gas that is trapped at every collision, and then either leaves or takes this step, on 15 sites a nm².", "collisions_per_site_and_s_at_10_Pa": [8300.0, 7600.0, 7000.0], "log10_chance_per_collision": {"rev-vdW-DF2": [0.0, 0.0, 0.0], "r²SCAN+rVV10": [0.0, 0.0, 0.0], "optB88-vdW": [0.0, 0.0, 0.0], "RPBE": [0.0, 0.0, 0.0], "range": [0.0, 0.0, 0.0], "range_without_RPBE": [0.0, 0.0, 0.0]}}}, "in_rev-vdW-DF2": {"apart": {"EtCpH*": "C to 1 Ir (×4)", "(EtCp)*": "C to 1 Ir (×5)", "H*": "H to 2 Ir"}, "along_the_path": {"before": {"eV_against_the_top_on_the_structures_mesh": -0.05, "parting_C15–H17_Å": 1.21, "bonded": "C to 1 Ir (×5); H to 1 Ir"}, "top": {"eV_against_the_top_on_the_structures_mesh": 0.0, "parting_C15–H17_Å": 1.46, "bonded": "C to 1 Ir (×5); H to 1 Ir"}, "after": {"eV_against_the_top_on_the_structures_mesh": -0.72, "parting_C15–H17_Å": 2.67, "bonded": "C to 1 Ir (×5); H to 2 Ir"}}, "at_the_top": {"bonds_to_the_slab_Å": {"C8–Ir(s)": [2.2], "C9–Ir(s)": [2.16], "C11–Ir(s)": [2.19], "C13–Ir(s)": [2.16], "C15–Ir(s)": [2.3], "H17–Ir(s)": [1.69]}, "own_bonds_Å": {"C1–C5": 1.53, "C5–C8": 1.51, "C8–C9": 1.45, "C9–C11": 1.5, "C11–C13": 1.49, "C8–C15": 1.5, "C13–C15": 1.46}, "bader_charge_e": -0.07, "bader_charges_e": {"C1": 0.02, "C5": 0.07, "C8": -0.07, "C9": -0.1, "C11": -0.08, "C13": -0.09, "C15": -0.06}, "work_function_eV": {"clean": 5.53, "with_it": 4.41}, "d_band_centre_of_the_bonded_atoms_when_clean_eV": -2.03, "largest_move_of_a_slab_atom_Å": 0.12, "wavenumbers_cm-1": "679i 62 87 120 144 174 217 273 339 398 423 428 557 586 628 681 745 760 811 837 869 904 912 943 953 1017 1029 1050 1108 1132 1176 1230 1242 1261 1290 1315 1359 1376 1412 1438 1442 1850 2877 2929 2947 2993 3009 3012 3015 3070 3087", "structure_Å": "C1 0.00 0.00 2.74; H2 1.01 -0.44 2.79; H3 -0.04 0.83 3.45; H4 -0.12 0.41 1.72; C5 -1.09 -1.03 3.04; H6 -2.09 -0.56 2.93; H7 -1.01 -1.35 4.10; C8 -1.05 -2.26 2.18; C9 -2.20 -3.08 1.85; H10 -3.21 -2.84 2.17; C11 -1.79 -4.49 1.56; H12 -2.41 -5.31 1.94; C13 -0.33 -4.53 1.87; H14 0.14 -5.43 2.27; C15 0.13 -3.19 2.23; H16 0.88 -3.06 3.02; H17 1.18 -2.76 1.29; Ir(s) -1.59 -2.05 0.06; Ir(s) -1.87 -4.64 -0.62; Ir(s) 0.66 -3.82 0.08"}}, "notes": ["No barrier was sought between the gas and its adsorbed state."], "run_times": ["a search for a fragment's poses with the learned potential PET-MAD (89 atoms): 570 s on 16 vCPUs (AMD EPYC).", "a search for a step's saddles with the learned potential PET-MAD (89 atoms): 1,190 s on 16 vCPUs (Intel Xeon).", "rev-vdW-DF2 search for a saddle and its ends in our DFT code, with the learned potential PET-MAD choosing the steps, 2 runs (89 atoms): 597 to 1,648 s each on 16 vCPUs (Intel Xeon).", "rev-vdW-DF2 relaxation of a slab in our DFT code (72 atoms): 37 s on 16 vCPUs (AMD EPYC).", "rev-vdW-DF2 single point on a slab in our DFT code, with a search for lower electronic states, 3 runs (72 to 89 atoms): 43 to 564 s each on 16 vCPUs (AMD EPYC, Intel Xeon).", "r²SCAN+rVV10 single point on a slab in our DFT code, with a search for lower electronic states, 2 runs (72 to 89 atoms): 302 s each on 16 vCPUs (AMD EPYC, Intel Xeon).", "optB88-vdW single point on a slab in our DFT code, with a search for lower electronic states, 2 runs (72 to 89 atoms): 76 to 85 s each on 16 vCPUs (AMD EPYC).", "RPBE single point on a slab in our DFT code, with a search for lower electronic states, 2 runs (72 to 89 atoms): 50 to 53 s each on 16 vCPUs (AMD EPYC).", "searches for saddles and their ends with a learned potential, and not DFT (89 atoms): 23 s on one shared H100.", "rev-vdW-DF2 force constants of an adsorbate by finite differences in our DFT code, 3 runs (89 atoms): 687 to 1,810 s each on 16 vCPUs (AMD EPYC, Intel Xeon)."]}